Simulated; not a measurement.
{"formula": "CsCeSnS4", "space_group": "P2_1/m", "property": "magnetic ground state among collinear orders", "method": {"name": "r²SCAN+rVV10", "program": "dft", "known_error": "On compounds of Ce, Yb and the actinides in our tests, it told rightly whether a magnet has a net moment or is an antiferromagnet in 29 of 41, and gave moments to 30 of 43 that have no magnetic order. Its competing phases and elements may have used any of our builds. Put on one zero, their energies agreed within 0.13 meV per atom in nine of ten, but about one magnetic run in fifty ended in another state."}, "notes": ["The moments are spins alone, and a site's is that within a sphere whose radius is about 0.4 of its atom's shortest bond.", "The values with spin–orbit coupling rest on a further run, with no atom moved and the spins started along c. All the others leave it out. A small change in Ce's spin doesn't show that the coupling matters little.", "r²SCAN leaves the 4f electron of trivalent Ce at the Fermi level, which can make an insulator a metal. A partly filled 4f shell has several states in r²SCAN, and a calculation can end in one that is up to 0.1 eV per atom above the lowest.", "The moment on Ce is the spin alone, without the orbital moment, which opposes the spin and is usually larger."], "caution": "Some of these results are doubtful; see the notes after them.", "values": {"magnetic_order": "antiferromagnetic", "kind_of_order_is_decided_in_this_method": false, "net_moment_μB_per_formula_unit": 0.0, "site_moments_μB": {"Ce": [0.99, -0.99]}, "with_spin_orbit": {"sizes_of_spin_moments_μB": {"Ce": 0.98}}, "without_it_on_the_same_k_points": {"sizes_of_spin_moments_μB": {"Ce": 0.99}}, "list_of_orders_from_another_structure_or_filling": [{"order": "the ground state's order (spins opposed in half of the Ce–Ce pairs at 4.54 Å, half at 5.38 Å, none at 6.83 Å, all at 6.88 Å and half at 8.76 Å)", "energy_meV_per_magnetic_atom": -11.9}, {"order": "spins opposed in half of the Ce–Ce pairs at 4.54 Å, half at 5.38 Å, all at 6.83 Å, all at 6.88 Å and half at 8.76 Å", "energy_meV_per_magnetic_atom": -11.8}, {"order": "spins opposed in all of the Ce–Ce pairs at 4.54 Å, none at 5.38 Å, all at 6.83 Å, none at 6.88 Å and none at 8.76 Å", "energy_meV_per_magnetic_atom": -10.6}, {"order": "spins opposed in all of the Ce–Ce pairs at 4.54 Å, none at 5.38 Å, all at 6.83 Å, none at 6.88 Å and all at 8.76 Å", "energy_meV_per_magnetic_atom": -10.6}, {"order": "parallel spins", "energy_meV_per_magnetic_atom": 0}]}, "structure": {"cell": {"a": 6.83, "b": 6.879, "c": 9.438, "beta": 108.36}, "sites": [["Cs", "2e", 0.246, 0.25, 0.4418], ["Ce", "2e", 0.2712, 0.25, 0.9457], ["Sn", "2e", 0.7236, 0.25, 0.8302], ["S", "2e", 0.9267, 0.25, 0.669], ["S", "2e", 0.9471, 0.25, 0.0812], ["S", "4f", 0.4838, 0.5134, 0.7983]], "relaxed_in": "r²SCAN+rVV10", "starting_structure": "a calculated one from the Alexandria database"}, "ground_state": {"method": "r²SCAN+rVV10", "program": "dft", "energy_above_hull_meV_per_atom": null}, "notes_on_the_results": {"notes": ["By their coarse meshes of k-points, the list's energies can be several meV off.", "The runs in the list of orders had another structure, spin state or filling of the orbitals than the ground state, so their energies don't measure the coupling of its spins.", "The magnetic order is undecided, since the lowest states are too close to rank with confidence. One of them has a net moment of 1.0 μB per formula unit, and the values are for another. Spins are opposed in half of the Ce–Ce pairs at 4.54 Å and in half at 5.38 Å. The spins form (010) layers 3.4 Å apart, two up and two down.", "This is the lowest state found from 11 collinear starts. The list's distances and energies, per Ce, are from rougher runs with fewer k-points, on the structure to which parallel spins first relaxed. The comparison of the orders puts this state 0.3 meV per Ce below parallel spins. The list leaves out further states, from −0.1 up.", "Parallel spins gain 9.5 meV per Ce in a state that another run of the search reached, and that their final run lacks. The comparison of the orders is with that run, which has 50% of this state's k-points and is from another build of the DFT code. Such a coarse mesh can put its energy several meV per magnetic atom off. So the difference isn't counted as a coupling of the spins, and parallel ones may lie lower still. Much of that gain may come from another filling of the f orbitals.", "Beside the open 4f shell of trivalent Ce, the gap in r²SCAN+rVV10 usually opens at the 4f levels, and one of this size was typically a third of HSE06's in our tests."]}}